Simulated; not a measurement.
{"formula": "Ba2SrBi2", "space_group": "Cmc2_1", "property": "Bader charges", "method": {"name": "r²SCAN+rVV10, with Bader's analysis of the density", "program": "our DFT code", "known_error": "In our tests on over 100 crystals, our DFT code's and VASP's mean charges of an element differed by 0.01 e in the median, and by about 0.3 e at most, in perchlorates, where our DFT code's match a calculation with all the electrons."}, "notes": ["Sites are numbered by element in the order of the structure's list, and are given only where an element's atoms differ by 0.05 e or more.", "A Bader charge is not an oxidation state: in a salt it's usually smaller, and in an alloy it also counts how the atoms share the space.", "Our own script averages the atoms' charges, and gives any maximum of the density on a bond between two like atoms of a non-metal or metalloid to those atoms.", "The values leave out spin–orbit coupling.", "The remaining notes are on the crystal's structure and ground state.", "Without spin–orbit coupling, the gap in r²SCAN+rVV10 of a compound of Pb, Bi or Po can be far wider than the real one, as it is in PbTe and Bi₂Te₃.", "With spin–orbit coupling a gap in r²SCAN+rVV10 is usually too narrow, so it needn't be nearer the real one than the gap without."], "values": {"mean_charges_e": {"Ba": 1.27, "Sr": 1.3, "Bi": -1.92}, "charges_of_unlike_sites_e": {"Ba1": 1.22, "Ba2": 1.33}, "mean_basin_volumes_Å3": {"Ba": 34.1, "Sr": 23.3, "Bi": 67.3}}, "structure": {"cell": {"a": 5.279, "b": 19.91, "c": 8.606}, "sites": [["Ba", "4a", 0, 0.0363, 0], ["Ba", "4a", 0, 0.2001, 0.3322], ["Sr", "4a", 0, 0.4014, 0.1591], ["Bi", "4a", 0, 0.1819, 0.7616], ["Bi", "4a", 0, 0.4365, 0.7822]], "relaxed_in": "r²SCAN+rVV10", "starting_structure": "a calculated one from the Alexandria database"}, "ground_state": {"method": "r²SCAN+rVV10", "program": "our DFT code", "energy_above_hull_meV_per_atom": 34, "magnetic_order": "none"}, "run_times": {"this_property": ["Our DFT code, r²SCAN+rVV10 single point with Bader charges (10 atoms, 120 k-points): 56 s on 4 vCPUs (AMD EPYC)."]}}